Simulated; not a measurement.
{"formula": "Mn3Cr2Si3O12", "space_group": "Ia-3d", "property": "lattice thermal conductivity", "of": {"temperature_K": 600}, "method": {"name": "the phonons' Boltzmann equation with three-phonon, four-phonon and isotope scattering but none by spins, and wave-like tunnelling between branches, on forces from r²SCAN+U", "program": "The DFT code, phono3py 4.13 and FourPhonon 1.3, with our own scripts for the force constants", "known_error": "In our test of r²SCAN near 300 K on 7 crystals with such strongly damped phonons, it was typically a factor of 1.4 from the measured value, and mostly too low. None of those was a metal or a magnet, or held hydrogen."}, "notes": ["The crystal is taken as perfectly ordered, and any mixing of its elements on one kind of site, as in a solid solution, would usually lower the conductivity, and greatly if their masses differ widely.", "The conductivity is a mean over directions, for the perfect lattice as it is at 0 K, whether or not that survives to this temperature.", "The force constants were fitted to the forces in 18 randomly displaced supercells, with Born charges found by perturbation theory with PBEsol+U, on the crystal as relaxed in that, with a U of 2.8 eV on Cr and 3.9 eV on Mn.", "The forces are those of the ferromagnetic state that was calculated, at 0 K. Heat that the spins carry is left out, and so is their scattering of phonons. That scattering would lower the lattice's part, above all where the spins are disordered. In our test at 300 K, MnF₂, MnO and MnTe, and NiO and Fe₂O₃ with a U, came out at 0.7 to 1.4 times their measured conductivities, but Cr₂O₃ at 3.4 times.", "The strongest bonds set the cubic forces' share, which says little of a loosely held atom.", "The carriers' medians are weighted by the heat that each mode carries, and that of the free path needn't be the product of the other two. These medians follow whichever modes still carry the heat, so more scattering can raise them.", "Branches are counted from the lowest at each wavevector.", "The phonons' mesh has 125 wavevectors, and a listed mode's share of the heat is that of all its equivalent wavevectors together. The modes nearest Γ also stand for the longer waves that the mesh misses, so their shares, and those of the lowest frequencies, depend on the mesh.", "Tunnelling between branches is in the conductivity, and is left out of the shares of the heat and of the medians.", "The heat capacity and the diffusivity too are the vibrations' alone.", "Wavevectors q are in the reciprocal axes of the conventional cell.", "The remaining notes are on the crystal's structure and ground state.", "In our tests on oxides, the gap in r²SCAN with a U missed measured ones by 0.5 eV on average, and was about as often too wide as too narrow.", "r²SCAN+U can choose the wrong magnetic order, or give one to a crystal that really has none."], "caution": "Some of these results are doubtful; see the notes after them.", "structure": {"cell": {"a": 11.782}, "sites": [["Mn", "24c", 0.125, 0, 0.25], ["Cr", "16a", 0, 0, 0], ["Si", "24d", 0.375, 0, 0.25], ["O", "96h", 0.036, 0.0509, 0.6558]], "relaxed_in": "r²SCAN+U (U = 1.7 eV on Mn and 1 eV on Cr)", "starting_structure": "a calculated one from the Materials Project"}, "values": {"conductivity_W_per_m_K": 2.3, "isotopically_pure_conductivity_W_per_m_K": 2.4, "conductivity_in_100_nm_grains_W_per_m_K": 2.2, "frequency_below_which_heat_is_carried_in_100_nm_grains_cm-1": {"50%": 68, "90%": 425}, "percent_of_heat_by_the_lowest_three_branches_in_100_nm_grains": 61, "lattice_thermal_diffusivity_mm2_per_s": 0.64, "isochoric_heat_capacity_MJ_per_m3_K": 3.61, "heat_carriers": {"median_free_path_nm": 9.9, "median_speed_km_per_s": 3.7, "median_lifetime_ps": 2.4, "percent_of_heat_capacity_that_carries_half_the_heat": 0.29}, "frequency_below_which_heat_is_carried_cm-1": {"50%": 61, "90%": 406}, "percent_of_heat_by_frequency_cm-1": {"0 to 100": 68, "100 to 200": 9, "200 to 300": 7, "300 to 400": 7, "400 to 500": 4, "500 to 600": 3, "over 600": 3}, "percent_of_heat_by_branch": {"1": 24, "2": 22, "3": 20, "4": 1, "5": 0, "6": 0, "7 to 240": 32}, "modes_that_carry_the_most_heat": [{"branch": 3, "at": "q = (1/5, 1/5, 0)", "equivalent_wavevectors": 12, "frequency_cm-1": 61, "speed_km_per_s": 7.3, "lifetime_ps": 3.4, "percent_of_heat": 15.7}, {"branch": 2, "at": "q = (1/5, 1/5, 0)", "equivalent_wavevectors": 12, "frequency_cm-1": 36, "speed_km_per_s": 4.3, "lifetime_ps": 6.4, "percent_of_heat": 10.4}, {"branch": 1, "at": "q = (1/5, 1/5, 0)", "equivalent_wavevectors": 12, "frequency_cm-1": 32, "speed_km_per_s": 3.9, "lifetime_ps": 7.3, "percent_of_heat": 9.8}, {"branch": 1, "at": "q = (2/5, 1/5, 1/5)", "equivalent_wavevectors": 24, "frequency_cm-1": 56, "speed_km_per_s": 3.8, "lifetime_ps": 3.3, "percent_of_heat": 6.2}, {"branch": 2, "at": "q = (2/5, 1/5, 1/5)", "equivalent_wavevectors": 24, "frequency_cm-1": 58, "speed_km_per_s": 3.8, "lifetime_ps": 2.3, "percent_of_heat": 4.3}, {"branch": 3, "at": "q = (2/5, 0, 0)", "equivalent_wavevectors": 6, "frequency_cm-1": 87, "speed_km_per_s": 6.6, "lifetime_ps": 2.4, "percent_of_heat": 3.8}, {"branch": 1, "at": "q = (3/5, 1/5, 0)", "equivalent_wavevectors": 24, "frequency_cm-1": 68, "speed_km_per_s": 3.4, "lifetime_ps": 2.3, "percent_of_heat": 3.1}, {"branch": 1, "at": "q = (2/5, 0, 0)", "equivalent_wavevectors": 6, "frequency_cm-1": 44, "speed_km_per_s": 3.7, "lifetime_ps": 4.6, "percent_of_heat": 2.3}], "heat_capacity_weighted_anharmonic_linewidth_percent_of_frequency": 5.3, "cubic_forces_at_classical_thermal_displacements_percent_of_harmonic": 19, "four_phonon_percent_of_heat_carrying_phonons_scattering": 13, "tunnelling_percent_of_conductivity": 57}, "ground_state": {"method": "r²SCAN+U", "program": "dft", "energy_above_hull_meV_per_atom": 14, "magnetic_order": "ferromagnetic"}, "notes_on_the_results": {"notes": ["The conductivity would be 9% higher without four-phonon scattering, and 1% higher in the relaxation-time approximation.", "Our own correction for the longest sound waves, which phono3py's mesh samples poorly, gives 8% of the conductivity.", "The grains' walls are taken to scatter every phonon. The conductivity in grains includes 1.3 W/(m K) of tunnelling, which was calculated again with the walls' scattering added to the modes' widths.", "Tunnelling isn't calculated again for the mean values without four-phonon scattering and with one isotope of each element, but is held at 1.3 W/(m K).", "By the fitted force constants, the lowest optical mode at Γ is 98 cm⁻¹, with 80% of its kinetic energy on Mn; and the lowest mode of the waves that double the cell, at N, is 75 cm⁻¹, moving the atoms mostly across the wavevector, with 41% of its kinetic energy on Mn, 30% on O, 16% on Cr and 12% on Si. A mode can be low because its atoms are heavy, so these shares needn't show which atom is held most loosely.", "At 600 K its phonons are strongly damped. Heat then also shifts their frequencies, which is left out, and can change the value by a third or more.", "A separate calculation of its harmonic spectrum, by frozen waves, found no imaginary mode at its own wavevectors."]}, "run_times": {"this_property": ["Drawing of randomly displaced supercells: 4 s on 4 vCPUs (AMD EPYC).", "r²SCAN+U single point, 22 runs (spin-polarised): from 64 s (320 atoms, 1 k-point) to 3.9 min (400 atoms, 2 k-points) on 16 vCPUs, summing to 51 min.", "PBEsol+U single point, 2 runs (80 atoms, spin-polarised): 19 s (3×3×3 k-mesh) and 39 s (4×4×4 k-mesh) on 16 vCPUs.", "PBEsol+U relaxation (80 atoms, 3×3×3 k-mesh, spin-polarised, 5 steps): 22 s on 16 vCPUs (AMD EPYC).", "PBEsol+U single point with band energies, 3 runs (80 atoms, 4×4×4 k-mesh, spin-polarised): from 37 s (bands at 11 k-points) to 40 s (bands at 8 k-points) on 16 vCPUs (AMD EPYC), summing to 1.9 min.", "PBEsol+U DFPT permittivity and Born charges with their ground state (80 atoms, 3×3×3 k-mesh, further k-points of its own for the field's response, spin-polarised): 1.9 min on 16 vCPUs (AMD EPYC).", "phono3py and FourPhonon, phonon Boltzmann transport with three-phonon scattering and randomly sampled four-phonon processes, after a fit of force constants to given forces (80 atoms, 125 three-phonon q-points): 14 min on 32 vCPUs (AMD EPYC).", "Together these used 23 vCPU-hours."]}}